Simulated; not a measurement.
{"formula": "LiPaCS", "space_group": "R-3m", "property": "effective masses", "method": {"name": "r²SCAN without spin–orbit coupling or phonons, as the bare bands' conductivity masses, averaged over each edge's carriers at 300 K", "program": "The DFT code and BoltzTraP2 26.3.1", "known_error": "We have no test on f bands, whose masses depend strongly on the functional."}, "notes": ["A carrier's mass is the harmonic mean over directions.", "The distance to the next band is the least at one k-point, among the states within 0.1 eV of the edge.", "Values are capped at 50 mₑ. A heavier mass is only rough, and the interpolation's noise can make it far too light.", "In reality an actinide's 5f bands are much changed by spin–orbit coupling and by correlation, which are left out, so the figures for any edge that is made of them are only a rough guide.", "Coordinates of k are in the reciprocal axes of the conventional cell.", "The remaining notes are on the crystal's structure and ground state.", "Few compounds of Pa have been made, so a missing competing phase is likelier than usual."], "caution": "Some of these results are doubtful; see the notes after them.", "structure": {"cell": {"a": 3.943, "c": 30.021}, "sites": [["Li", "6c", 0, 0, 0.1957], ["Pa", "6c", 0, 0, 0.381], ["C", "6c", 0, 0, 0.3035], ["S", "6c", 0, 0, 0.1124]], "relaxed_in": "r²SCAN", "starting_structure": "a calculated one from the Alexandria database"}, "values": {"electron_mass_mₑ": 1.7, "electron_masses_by_direction_mₑ": {"in the ab plane": 2.2, "along c": 1.2}, "electron_density_of_states_mass_mₑ": 1.6, "effective_density_of_conduction_states_at_300_K_per_cm3": 5.1e+19, "conduction_bottom_at": "Γ", "distance_to_the_next_conduction_band_eV": 0.62, "hole_mass_mₑ": 1.2, "hole_masses_by_direction_mₑ": {"in the ab plane": 0.82, "along c": "over 50"}, "hole_density_of_states_mass_mₑ": 3.7, "effective_density_of_valence_states_at_300_K_per_cm3": 1.8e+20, "valence_top_at": "near k = (0.33, 0.33, 0)", "distance_to_the_next_valence_band_eV": 1.17}, "ground_state": {"method": "r²SCAN", "program": "dft", "energy_above_hull_meV_per_atom": 4, "magnetic_order": "none"}, "notes_on_the_results": {"notes": ["Holes, whose edge lies at a point near k = (0.33, 0.33, 0): 0.82 mₑ in the ab plane and 6100 along c, with a harmonic mean of 1.23. Their density-of-states mass, with all bands and valleys, is 3.68 mₑ. At the edge's own wavevector, the next band lies 1.53 eV lower. Among the states within 0.1 eV of the edge, that vertical distance falls to about 1.17 eV.", "The gap of these bands, 0.62 eV, is well under HSE06's with spin–orbit coupling, 1.09, so their edges may be other states than the real ones, or have other shapes.", "The remaining notes are on the crystal's structure and ground state.", "At its size, the gap in r²SCAN is typically 20 to 40% too narrow, by our tests, and can be under half the real one."]}, "run_times": {"this_property": ["r²SCAN single point with band energies, 3 runs (8 atoms, 169 k-points): from 9 s (bands at 49 k-points) to 13 s (bands at 146 k-points) on 4 vCPUs (Intel Xeon), summing to 31 s.", "r²SCAN single point with band energies, 3 runs (8 atoms, 169 k-points): from 6 s (bands at 202 k-points) to 13 s (bands at 320 k-points) on 16 vCPUs (Intel Xeon), summing to 26 s.", "BoltzTraP2, band interpolation and Boltzmann transport (8 atoms, 2 bands, 357 irreducible k-points): 4 s on 4 vCPUs (AMD EPYC).", "Together these used 9.3 vCPU-minutes."]}}